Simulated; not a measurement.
{"formula": "VFe4Pd15", "space_group": "P4/mmm", "property": "plasma frequency and Fermi velocity", "method": {"name": "r²SCAN", "program": "The DFT code and BoltzTraP2 26.3.1", "known_error": "In our tests on 28 metals, its plasma frequencies missed the measured ones by 13% in the median and were mostly too high, most of all in the magnets Fe and FeSn, at 1.7 and 2.6 times the measured."}, "notes": ["BoltzTraP2 interpolated the bands from 507 irreducible k-points. The sums over the Fermi surface are at 300 K, without spin–orbit coupling. The plasma frequency is Drude's, unscreened. All electrons are taken to have one mean free path λ, which isn't calculated. Correlations that make electrons heavier are left out.", "These are the figures of the magnetic order that is given, and can change much with that order.", "The remaining notes are on the crystal's structure and ground state.", "r²SCAN puts the magnetic metals Cr, Fe and Co too low in energy beside many of their compounds, so one that has been made can seem unstable, most of all where that element is among its competing phases.", "r²SCAN can give a metal moments that are too large, or that the real one lacks, and can choose the wrong order."], "structure": {"cell": {"a": 3.858, "c": 19.37}, "sites": [["V", "1a", 0, 0, 0], ["Fe", "2g", 0, 0, 0.2008], ["Fe", "2g", 0, 0, 0.4], ["Pd", "1c", 0.5, 0.5, 0], ["Pd", "2e", 0, 0.5, 0.5], ["Pd", "2h", 0.5, 0.5, 0.2006], ["Pd", "2h", 0.5, 0.5, 0.4004], ["Pd", "4i", 0, 0.5, 0.1002], ["Pd", "4i", 0, 0.5, 0.3006]], "relaxed_in": "r²SCAN", "starting_structure": "a calculated one from the Alexandria database"}, "values": {"plasma_frequency_eV": 3.15, "rms_fermi_velocity_1e5_m_per_s": 3.26, "resistivity_times_mean_free_path_1e-16_ohm_m2": 19.5, "lowest_plasma_frequency_eV": 1.93, "highest_plasma_frequency_eV": 3.61, "resistivity_times_mean_free_path_along_best_axis_1e-16_ohm_m2": 15.6, "resistivity_times_mean_free_path_along_worst_axis_1e-16_ohm_m2": 39.9, "spin_polarisation_of_current_percent": 24}, "ground_state": {"method": "r²SCAN", "program": "dft", "energy_above_hull_meV_per_atom": 7, "magnetic_order": "ferromagnetic"}, "notes_on_the_results": {"notes": ["The plasma frequency is 3.61 eV in the ab plane and 1.93 along c, with a root mean square of 3.15.", "The resistivity times λ is 15.6 × 10⁻¹⁶ Ω m² in the ab plane and 39.9 along c, with a harmonic mean of 19.5.", "The mean plasma frequency is 2.49 eV for the majority spin and 1.94 eV for the minority spin, which add in squares. In these sums the two spins have 0.21 and 0.30 states per eV and atom, with root-mean-square velocities of 4.00 and 2.62 × 10⁵ m/s. With one relaxation time, the current's spin polarisation is 24%, in favour of the majority spin."]}, "run_times": {"this_property": ["r²SCAN single point with band energies, 12 runs (20 atoms, 864 k-points, spin-polarised): from 57 s (bands at 44 k-points) to 3.2 min (bands at 200 k-points) on 16 vCPUs, summing to 24 min.", "BoltzTraP2, band interpolation and Boltzmann transport, 4 runs (20 atoms): from 6 s (36 bands, 44 irreducible k-points) to 20 s (38 bands, 507 irreducible k-points) on 4 vCPUs (Intel Xeon), summing to 47 s.", "Together these used 6.4 vCPU-hours."]}}